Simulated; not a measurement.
{"formula": "Sr2ScRhO6", "space_group": "Fm-3m", "property": "plasma frequency and Fermi velocity", "method": {"name": "r²SCAN", "program": "The DFT code and BoltzTraP2 26.3.1", "known_error": "In our tests on 28 metals, its plasma frequencies missed the measured ones by 13% in the median and were mostly too high, most of all in the magnets Fe and FeSn, at 1.7 and 2.6 times the measured."}, "notes": ["BoltzTraP2 interpolated the bands from 364 irreducible k-points. The sums over the Fermi surface are at 300 K, without spin–orbit coupling. The plasma frequency is Drude's, unscreened. All electrons are taken to have one mean free path λ, which isn't calculated. Correlations that make electrons heavier are left out.", "These are the figures of the magnetic order that is given, and can change much with that order.", "The remaining notes are on the crystal's structure and ground state.", "Without a U, r²SCAN can turn an insulating oxide or halide with moments into a metal.", "r²SCAN can give a metal moments that are too large, or that the real one lacks, and can choose the wrong order."], "caution": "The crystal's structure or ground state is in some doubt; see the notes after the results.", "values": {"plasma_frequency_eV": 2.07, "rms_fermi_velocity_1e5_m_per_s": 2.63, "resistivity_times_mean_free_path_1e-16_ohm_m2": 32.5, "spin_polarisation_of_current_percent": -100}, "structure": {"cell": {"a": 7.968}, "sites": [["Sr", "8c", 0.25, 0.25, 0.25], ["Sc", "4a", 0, 0, 0], ["Rh", "4b", 0.5, 0.5, 0.5], ["O", "24e", 0.2571, 0, 0]], "relaxed_in": "r²SCAN", "starting_structure": "a calculated one from the Alexandria database"}, "ground_state": {"method": "r²SCAN", "program": "dft", "energy_above_hull_meV_per_atom": 0, "magnetic_order": "ferromagnetic"}, "notes_on_the_results": {"notes": ["The mean plasma frequency is 0.00 eV for the majority spin and 2.07 eV for the minority spin, which add in squares. In these sums the two spins have 0.00 and 0.30 states per eV and atom. With one relaxation time, the current's spin polarisation is 100%, in favour of the minority spin.", "The remaining notes are on the crystal's structure and ground state.", "The Rh ions lie on a symmetry axis and, by a rough count from the net moment, may have their d level partly filled. Uniform strains that split it led to no clearly lower state, but no run started from a Jahn–Teller distortion that alternates from ion to ion. So r²SCAN could have missed a gap that needs such a distortion, or an order of the orbitals or charges.", "The ground state leaves out spin–orbit coupling, which is strong on Rh, and can change or remove the moments, and with them the order and any gap."]}, "run_times": {"this_property": ["r²SCAN single point with band energies, 7 runs (10 atoms, 1,024 k-points, spin-polarised): from 6 s (bands at 29 k-points) to 22 s (bands at 364 k-points) on 16 vCPUs (AMD EPYC), summing to 1.9 min.", "BoltzTraP2, band interpolation and Boltzmann transport, 4 runs (10 atoms, 5 bands): from 3 s (72 irreducible k-points) to 6 s (364 irreducible k-points) on 4 vCPUs (AMD EPYC), summing to 17 s.", "Together these used 31 vCPU-minutes."]}}